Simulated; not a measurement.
{"formula": "Rb2CdSnBr6", "space_group": "R-3", "property": "relaxed structure and formation energy", "method": {"name": "r²SCAN+rVV10", "program": "dft"}, "notes": ["A learned potential took the relaxation's first steps, and DFT finished it. No distortion of lower symmetry was looked for, except any that an order of spins or orbitals brings, so the crystal may be unstable against one.", "The values with spin–orbit coupling rest on a further run, with no atom moved. All the others leave it out.", "The hull is built from a list of measured and predicted phases of these elements, in the same method. Most of those were relaxed by a learned potential and then loosely by DFT, which in a few left the potential's cell as it was.", "The formation energy is relative to bcc Rb, hcp Cd, grey Sn and solid Br₂.", "Our list of phases has no other structure of this formula, so none was compared.", "The gap of a halide in r²SCAN+rVV10 is typically 25 to 35% too narrow, by our tests."], "structure": {"cell": {"a": 7.987, "c": 18.661}, "sites": [["Rb", "6c", 0, 0, 0.2458], ["Cd", "3a", 0, 0, 0], ["Sn", "3b", 0, 0, 0.5], ["Br", "18f", 0.0128, 0.4349, 0.7492]], "relaxed_in": "r²SCAN+rVV10", "before_relaxation": {"source": "a calculated one from the Alexandria database", "space_group": "R-3", "cell": {"a": 8.102, "c": 19.277}, "sites": [["Rb", "6c", 0, 0, 0.2433], ["Cd", "3a", 0, 0, 0], ["Sn", "3b", 0, 0, 0.5], ["Br", "18f", 0.0116, 0.4364, 0.7491]]}}, "values": {"formation_energy_eV_per_atom": -1.361, "energy_above_hull_meV_per_atom": 39, "cohesive_energy_eV_per_atom": 2.9, "band_gap_eV": 1.87, "gap_is_direct": false, "least_direct_gap_eV": 2.48, "density_g_per_cm3": 4.26, "volume_Å3_per_atom": 34.37, "magnetic_order": "none", "formation_energy_with_spin_orbit_eV_per_atom": -1.354, "band_gap_with_spin_orbit_eV": 1.84, "least_direct_gap_with_spin_orbit_eV": 2.44, "dimensions_of_bonding": 3, "is_polar": false, "nearest_neighbours_Å": {"Cd–Br": 2.76, "Sn–Br": 2.92, "Rb–Br": 3.43}, "neighbours": {"Rb": "9 Br (3 at 3.43, 3 at 3.81 and 3 at 4.02 Å) [3 more Br at 4.57 Å]", "Cd": "6 Br at 2.76 Å [CdBr₆ octahedron]", "Sn": "6 Br at 2.92 Å [SnBr₆ octahedron, angles 86 to 94°]", "Br": "1 Cd at 2.76 Å, 1 Sn at 2.92 Å (Cd–Br–Sn 157°) and 3 Rb (1 at 3.43, 1 at 3.81 and 1 at 4.02 Å)"}, "lowest_mixture_of_other_formulas": [{"formula": "RbCdBr3", "space_group": "Pnma", "share_of_atoms": 0.5, "formation_energy_eV_per_atom": -1.463, "structure_is_from": "the Materials Project"}, {"formula": "Rb3Sn2Br7", "space_group": "P2_1/c", "share_of_atoms": 0.3, "formation_energy_eV_per_atom": -1.453, "structure_is_by_analogy": true}, {"formula": "RbSn2Br5", "space_group": "I4/mcm", "share_of_atoms": 0.2, "formation_energy_eV_per_atom": -1.161, "structure_is_from": "the Materials Project"}], "energy_above_that_mixture_meV_per_atom": 39}, "notes_on_the_results": {"notes": ["Through its 6 Br, Cd shares corners with 6 Sn. Through its 6 Br, Sn shares corners with 6 Cd. That count leaves out Rb.", "No moments survive from a start with parallel spins.", "The band gap is indirect, from the zone-boundary point k = (0, 0.5, 1) to the zone-boundary point k = (0.5, 0, 0.5). The least direct gap lies at the zone-boundary point k = (0.5, 0, 0.5). Here k is in the reciprocal axes of the conventional cell."], "on_the_method": {"known_error": "On compounds with a large volume per atom in our tests, it missed measured formation enthalpies by 0.06 eV per atom and volumes by 1.7% on average. Its competing phases and elements may have used any of our builds. Put on one zero, their energies agreed within 0.13 meV per atom in nine of ten, but about one magnetic run in fifty ended in another state."}}, "run_times": {"relaxation_and_ground_state": ["The learned potential PET-MAD, first guess at the structure, which DFT may not use (10 atoms): 11 s on 4 vCPUs (Intel Xeon).", "r²SCAN+rVV10 single point, 3 runs (10 atoms): from 6 s (3×3×3 k-mesh) to 13 s (3×3×3 k-mesh, spin-polarised) on 4 vCPUs (Intel Xeon), summing to 28 s.", "r²SCAN+rVV10 relaxation (10 atoms, 3×3×3 k-mesh, 5 steps): 14 s on 4 vCPUs (Intel Xeon).", "r²SCAN+rVV10 single point with band energies, 2 runs (10 atoms, 3×3×3 k-mesh): 6 s (bands at 45 k-points) and 8 s (bands at 48 k-points) on 16 vCPUs (Intel Xeon).", "r²SCAN+rVV10+SOC single point with band energies (10 atoms, 3×3×3 k-mesh, bands at 9 k-points): 9 s on 16 vCPUs (Intel Xeon).", "Together these used 9.7 vCPU-minutes."]}}